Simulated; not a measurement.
{"formula": "Ba2P7I", "space_group": "P2_1/m", "property": "Bader charges", "method": {"name": "r²SCAN+rVV10, with Bader's analysis of the density", "program": "our DFT code", "known_error": "In our tests on over 100 crystals, our DFT code's and VASP's mean charges of an element differed by 0.01 e in the median, and by about 0.3 e at most, in perchlorates, where our DFT code's match a calculation with all the electrons."}, "notes": ["Sites are numbered by element in the order of the structure's list, and are given only where an element's atoms differ by 0.05 e or more.", "A Bader charge is not an oxidation state: in a salt it's usually smaller, and in an alloy it also counts how the atoms share the space.", "Our own script averages the atoms' charges, and gives any maximum of the density on a bond between two like atoms of a non-metal or metalloid to those atoms.", "The values leave out spin–orbit coupling.", "The remaining notes are on the crystal's structure and ground state.", "The gap in r²SCAN+rVV10 is typically 20 to 30% too narrow, by our tests."], "values": {"mean_charges_e": {"Ba": 1.46, "P": -0.31, "I": -0.72}, "charges_of_unlike_sites_e": {"P1": -0.17, "P2": -0.48, "P3": -0.17, "P4": -0.45, "P5": -0.24}, "mean_basin_volumes_Å3": {"Ba": 27.4, "P": 24.0, "I": 42.7}}, "structure": {"cell": {"a": 6.385, "b": 6.923, "c": 12.073, "beta": 95.99}, "sites": [["Ba", "2e", 0.0744, 0.25, 0.361], ["Ba", "2e", 0.302, 0.25, 0.9507], ["P", "2e", 0.4984, 0.25, 0.5519], ["P", "2e", 0.8344, 0.25, 0.5937], ["P", "2e", 0.8361, 0.25, 0.775], ["P", "4f", 0.3682, 0.5054, 0.1995], ["P", "4f", 0.3648, 0.0809, 0.6855], ["I", "2e", 0.8438, 0.25, 0.0864]], "relaxed_in": "r²SCAN+rVV10", "starting_structure": "a calculated one from the Materials Project"}, "ground_state": {"method": "r²SCAN+rVV10", "program": "our DFT code", "energy_above_hull_meV_per_atom": 0, "magnetic_order": "none"}, "run_times": {"this_property": ["Our DFT code, r²SCAN+rVV10 single point with Bader charges (20 atoms, 80 k-points): 17 s on 16 vCPUs (AMD EPYC)."]}}